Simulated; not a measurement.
{"formula": "Mg2Cd2Te3Se", "space_group": "C2", "property": "point defect", "of": {"defect": "Mg vacancy"}, "method": {"name": "r²SCAN+rVV10 supercell at one k-point, searched from several starting structures in PBEsol, corrected for its size, and set against HSE06's band edges", "program": "VASP 6.6.1, with our DFT code for the band edges and the permittivity, and pydefect 0.10.1 for the correction", "known_error": "This sort of defect wasn't checked systematically, but donors' levels deeper than 0.1 eV were 0.4 eV from measured ones on average, and anion vacancies' 0.6 eV, and localised holes were up to 0.8 eV too deep; formation energies were 0.5 eV off for Schottky and Frenkel pairs, nearly all in halides, and a like calculation of neutral oxygen vacancies was 0.8 eV off."}, "notes": ["Charges from +4 to −2 were calculated, in a supercell of 48 atoms whose images lie 11.9 Å apart. There, at one mean-value k-point, away from Γ, VASP relaxed 52 defect structures with PBEsol, and then, with r²SCAN+rVV10, the best at each charge that the defect held. A relaxation stops, often at its first step in the second functional, once it is predicted to gain under 4 meV more in the first or 8 meV in the second, and that gain is counted. One that runs out of steps may have up to 50 meV left. The size correction (after Kumagai and Oba) uses a static permittivity of 8.5 to 8.6 by axis.", "At a charge of 0 or above, the vacancy's holes can bond the anions around it in many ways. So further starting structures brought those anions together, or moved one towards the empty site. The most promising new structures, if any, were also relaxed in r²SCAN+rVV10, and count where it finds them clearly lower. A still lower one isn't ruled out.", "Only the nearest neighbours are listed, so longer bonds may be left out.", "The remaining notes are on the crystal's structure and ground state.", "The gap in r²SCAN+rVV10 is typically 20 to 30% too narrow, by our tests.", "With spin–orbit coupling a gap in r²SCAN+rVV10 is usually too narrow, so it needn't be nearer the real one than the gap without."], "caution": "Some of these results are doubtful; see the notes after them.", "structure": {"cell": {"a": 14.217, "b": 6.359, "c": 6.354, "beta": 116.51}, "sites": [["Mg", "4c", 0.1182, 0, 0.3837], ["Cd", "4c", 0.1219, 0.5252, 0.8632], ["Te", "2a", 0, 0.2572, 0], ["Te", "4c", 0.2498, 0.2652, 0.7406], ["Se", "2b", 0, 0.77, 0.5]], "relaxed_in": "r²SCAN+rVV10", "starting_structure": "a calculated one from the Open Quantum Materials Database"}, "values": {"host_band_gap_eV": 2.32, "stable_charges": [2, 0, -1, -2], "further_charges_may_be_stable": true, "transition_levels": [{"charges": "+2/0", "above_valence_band_eV": 0.42, "below_conduction_band_eV": 1.9}, {"charges": "0/-1", "above_valence_band_eV": null, "below_conduction_band_eV": null}, {"charges": "-1/-2", "above_valence_band_eV": 1.22, "below_conduction_band_eV": 1.1, "kind": "hole localised at the defect"}], "formation_energy_with_fermi_level_at_valence_band_top_eV": {"+3": 1.54, "+2": 1.4, "0": 2.24, "-1": 2.76, "-2": 3.98}, "formation_energy_with_fermi_level_in_mid_gap_eV": 1.6, "growth_for_these_energies": {"favours_the_defect": "most", "chemical_potentials_from_elements_at_0_K_eV": {"Mg": -1.97}, "in_equilibrium_with": ["the phases into which the crystal would decompose, in its place", "solid MgTe from the Materials Project", "solid MgTe₂ from the Materials Project"]}, "opposite_growth": {"chemical_potentials_from_elements_at_0_K_eV": {"Mg": -1.02}, "in_equilibrium_with": ["the phases into which the crystal would decompose, in its place", "elemental Cd", "solid CdTe from the Materials Project", "solid MgTe from the Materials Project"], "adds_to_formation_energy_eV": 0.94}, "unpaired_electrons": {"+2": 0, "0": 0, "-1": 1, "-2": 0}, "capture_of_a_carrier": {"charge_before": -1, "captures": "electron", "zero_phonon_line_eV": 1.1, "relaxation_energy_eV": 0.41, "mean_phonon_energy_meV": 16, "huang_rhys_factor": 26.0, "classical_barrier_to_nonradiative_capture_eV": 0.29, "emission_peak_if_radiative_eV": 0.69, "emission_width_at_300_K_eV": 0.35}}, "ground_state": {"method": "r²SCAN+rVV10", "program": "our DFT code", "energy_above_hull_meV_per_atom": 42, "magnetic_order": "none"}, "notes_on_the_results": {"notes": ["Aligned by the mean electrostatic potential, HSE06's valence-band top lies 0.26 eV below r²SCAN+rVV10's, and its conduction-band bottom 0.12 eV above r²SCAN+rVV10's, whose gap is 1.95 eV with the supercell's settings. These values leave out spin–orbit coupling, which narrows the ground state's gap by 0.20 eV. Unless it is said below, a deep level stays put while those edges move, so its depth changes by that edge's shift.", "The level (+2/0) takes more than one electron at once, and there the charge +1 lies at most 0.42 eV higher (which is what a free hole adds to the charge of 0), so the size of any negative U isn't known. The level (0/−1) isn't settled, since if the localised hole comes out too deep, it comes out too near the valence band. The crossing (0/−2) doesn't depend on that, and lies 0.87 eV above the valence-band top. At the level (−1/−2) the hole is localised on a single Te (one with 2 Cd and 1 Mg neighbours). Its energy is taken from the orbital that it empties, in the distorted cell with that orbital filled, since r²SCAN would spread it out, and moves with the valence-band top from r²SCAN to HSE06.", "At a charge of −2, its nearest Se (at first 2.57 Å away) moves about 0.15 Å inwards, and its 3 nearest Te (at first 2.78 Å away) move about 0.25 Å inwards. At a charge of 0, its nearest Se (at first 2.57 Å away) moves about 0.15 Å inwards, and its 3 nearest Te (at first 2.78 Å away) move by 0.2 to 0.6 Å inwards, and two Te have formed a bond of 2.85 Å. At a charge of +2, one Te atom nearby moves 2.0 Å towards the site, and then has 2 Te at 2.82 Å and 1 Mg at 3.19 Å. At a charge of −1 the defect has the localised hole. 65% of its orbital is on one Te, with 7% on another Te, 4.3 Å away. The first Te's bond to Mg, of 2.74 Å, lengthens by 0.09 Å, and its 2 bonds to Cd, of 2.77 Å, lengthen by 0.10 Å. The Te moves 0.40 Å relative to those neighbours.", "These energies put the crystal 42 meV per atom above its competing phases of other formulas, so it is taken as level with them, which narrows the chemical potentials' range or fixes them.", "At a charge of −1 the defect can capture an electron from the conduction-band bottom, which frees 1.10 eV. The atoms then move, by 6.9 amu^½ Å in mass-weighted distance, and give 0.41 eV to phonons, so the emission peaks at 0.69 eV. Of that relaxation, 0.10 eV is the correction for the cell's size, mostly for the ions' polarisation beyond it. The motion and its forces are only those within the cell. By the forces that set off that motion, the phonons' mean energy is 16 meV, and so the Huang–Rhys factor is 26. That makes the band 0.19 eV wide at half its height in the cold, and 0.35 eV at 300 K. The two states' parabolas cross 0.29 eV up, which is the classical barrier to capture without light. Any error in HSE06's gap passes into these energies. Stiff modes rule the phonons' mean energy, so the Huang–Rhys factor is a lower bound. In our tests in GaN, this method's emission peaks were 0.15 to 0.9 eV too low.", "These numbers aren't settled, and are only for information. Counted from the valence-band top, the runs put the level (0/−1) at 0.52 eV.", "With the Fermi level less than 0.33 eV below the conduction-band bottom its energy is below zero, so it would form until it had pushed the Fermi level back."]}, "run_times": {"this_property": ["Our DFT code, r²SCAN single point, 2 runs (8 atoms): 16 s (32 k-points) and 25 s (147 k-points) on 4 vCPUs (Intel Xeon).", "Our DFT code, r²SCAN single point with band energies, 2 runs (8 atoms, 32 k-points): 8 s (bands at 5 k-points) and 28 s (bands at 85 k-points) on 4 vCPUs (Intel Xeon 6975P-C).", "Our DFT code, HSE06 single point (8 atoms, 32 k-points): 58 s on 16 vCPUs (AMD EPYC).", "Our DFT code, r²SCAN single point with band energies (8 atoms, 75 k-points, bands at 4 k-points): 17 s on 4 vCPUs (AMD EPYC).", "Our DFT code, r²SCAN DFPT Γ-point phonons, permittivity and Born charges with their ground state (8 atoms, 60 k-points, 6×6×6 k-mesh for the density and further k-points of its own for the field's response): 1.8 min on 16 vCPUs (AMD EPYC).", "pydefect, finite-size charge corrections, 53 runs: 1 to 3 s each on 4 vCPUs, summing to 2.0 min.", "Its runs, timed or not, include those on the perfect crystal, and any on an element, but not those behind its hull of competing phases."]}}